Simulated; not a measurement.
{"formula": "Ba3PtSn3", "space_group": "C2/m", "property": "plasma frequency and Fermi velocity", "method": {"name": "r²SCAN", "program": "The DFT code and BoltzTraP2 26.3.1", "known_error": "In our tests on 28 metals, its plasma frequencies missed the measured ones by 13% in the median and were mostly too high, most of all in the magnets Fe and FeSn, at 1.7 and 2.6 times the measured."}, "notes": ["BoltzTraP2 interpolated the bands from 2378 irreducible k-points. The sums over the Fermi surface are at 300 K, without spin–orbit coupling. The plasma frequency is Drude's, unscreened. All electrons are taken to have one mean free path λ, which isn't calculated. Correlations that make electrons heavier are left out."], "values": {"plasma_frequency_eV": 2.41, "rms_fermi_velocity_1e5_m_per_s": 3.91, "resistivity_times_mean_free_path_1e-16_ohm_m2": 36.0, "lowest_plasma_frequency_eV": 1.35, "highest_plasma_frequency_eV": 2.87, "resistivity_times_mean_free_path_along_best_axis_1e-16_ohm_m2": 24.4, "resistivity_times_mean_free_path_along_worst_axis_1e-16_ohm_m2": 88.1}, "structure": {"cell": {"a": 12.485, "b": 4.934, "c": 16.534, "beta": 108.25}, "sites": [["Ba", "4i", 0.0086, 0, 0.387], ["Ba", "4i", 0.1049, 0, 0.9197], ["Ba", "4i", 0.2388, 0, 0.2347], ["Pt", "4i", 0.2803, 0, 0.6132], ["Sn", "4i", 0.3077, 0, 0.4572], ["Sn", "4i", 0.3979, 0, 0.923], ["Sn", "4i", 0.4595, 0, 0.7613]], "relaxed_in": "r²SCAN", "starting_structure": "a calculated one from the Alexandria database"}, "ground_state": {"method": "r²SCAN", "program": "dft", "energy_above_hull_meV_per_atom": 79, "magnetic_order": "none"}, "notes_on_the_results": {"notes": ["The plasma frequency is 2.87 eV along b, 2.72 at 5° from the normal to the ab plane and 1.35 at 5° from a, with a root mean square of 2.41. On their own k-mesh, these sums have 0.50 states per eV and atom at the Fermi level.", "The resistivity times λ is 24.4 × 10⁻¹⁶ Ω m² along b, 32.3 at 5° from the normal to the ab plane and 88.1 at 5° from a, with a harmonic mean of 36.0."]}, "run_times": {"this_property": ["r²SCAN single point with band energies, 10 runs (14 atoms, 120 k-points): from 14 s (bands at 43 k-points) to 84 s (bands at 1,189 k-points) on 16 vCPUs (AMD EPYC), summing to 8.6 min.", "BoltzTraP2, band interpolation and Boltzmann transport, 5 runs (14 atoms): from 2 s (6 bands, 43 irreducible k-points) to 23 s (7 bands, 2,378 irreducible k-points) on 4 vCPUs (Intel Xeon), summing to 35 s.", "Together these used 2.3 vCPU-hours."]}}